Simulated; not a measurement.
{"formula": "Mn5As4", "space_group": "I4/m", "property": "orbital make-up of the electronic states", "method": {"name": "r²SCAN, with Löwdin's projections of the states", "program": "our DFT code", "known_error": "In our tests on 61 crystals, our DFT code and VASP agreed within 0.05 eV on a centre and 1 point on a share nine times in ten, but another choice of orbitals often changes a share by 10 to 60% of itself, and typically moves a centre by 0.1 eV, or by 0.3 for an early metal's d and 0.7 for a metal's p."}, "notes": ["Our DFT code projects the states on free atoms' orbitals, made orthogonal by Löwdin's method, and our own script averages over energy, so counts and shares are approximate.", "A shell's centre is the mean energy of the middle 80% of its filled states, over all its element's atoms, and its marks are the means around their 10% and 90% points. Its count includes its share of the bonds, so a formally empty shell has one too.", "Energies are from the Fermi level, and states are counted down to −12 eV, or −17 for As 4s and As 4p. A shell may have gaps between its marks, so its centre is a mean and needn't be a level. Weight in a distant band can pull a mark far out, and the centre too.", "Densities of states are of both spins, and are converged to about 5%, except beside narrow peaks and in dips. Those at the Fermi level are averaged over about 0.1 eV, so beside a steep edge they take in its tail.", "The rest of the states lies in shells that aren't named, such as most elements' outer s, or in no orbital, as between the atoms. Most metals' empty p shells aren't projected on, so their neighbours' counts and shares take in part of that weight.", "The remaining notes are on the crystal's structure and ground state.", "r²SCAN can give a metal moments that are too large, or that the real one lacks, and can choose the wrong order.", "r²SCAN's large moments on Mn made several metals' volumes over 5% too large in our tests."], "values": {"filled_shells": {"Mn 3d": {"electrons_per_atom": 5.6, "centre_eV": -3.41, "lower_mark_eV": -5.0, "upper_mark_eV": -1.5}, "As 4s": {"electrons_per_atom": 1.7, "centre_eV": -11.49, "lower_mark_eV": -12.5, "upper_mark_eV": -6.8}, "As 4p": {"electrons_per_atom": 4.0, "centre_eV": -3.57, "lower_mark_eV": -5.9, "upper_mark_eV": -1.2}}, "states_at_the_fermi_level_per_eV_per_atom": 0.52, "mean_states_per_eV_per_atom_in_ranges_from_the_fermi_level": {"−1.5 to 0 eV": 0.37, "−0.3 to 0 eV": 0.4, "0 to 0.3 eV": 0.75, "0 to 1.5 eV": 0.74}, "shares_at_the_fermi_level_percent": {"Mn 3d": 57, "As 4p": 33, "As 4s": 2, "the rest": 7}, "states_at_the_fermi_level_per_eV_per_atom_of_its_element": {"Mn 3d": 0.54, "As 4s": 0.023, "As 4p": 0.39}}, "structure": {"cell": {"a": 9.442, "c": 3.625}, "sites": [["Mn", "2a", 0, 0, 0], ["Mn", "8h", 0.2979, 0.3805, 0], ["As", "8h", 0.0611, 0.2599, 0]], "relaxed_in": "r²SCAN", "starting_structure": "a calculated one from the Alexandria database"}, "ground_state": {"method": "r²SCAN", "program": "our DFT code", "energy_above_hull_meV_per_atom": 56, "magnetic_order": "antiferromagnetic"}, "notes_on_the_results": {"notes": ["Within 1.5 eV of the Fermi level the density of states, per eV and atom and averaged over about 0.1 eV, is highest (1.21) at the upper end of that range. Within 1.5 eV of the Fermi level it is lowest (0.23) at −0.50 eV.", "The remaining notes are on the crystal's structure and ground state.", "Another structure of this formula, one from the Materials Project in space group Cmc2_1, lies 34 meV per atom below the crystal."]}, "run_times": {"this_property": ["Our DFT code, r²SCAN single point with density of states (18 atoms, 160 k-points, 882-point k-mesh for the density of states, spin-polarised): 1.7 min on 16 vCPUs (AMD EPYC)."]}}